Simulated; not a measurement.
{"formula": "CaCl2·2H2O", "space_group": "Pbcn", "property": "relaxed structure and formation energy", "method": {"name": "r²SCAN+rVV10", "program": "dft", "known_error": "On layered crystals in our tests, it missed measured formation enthalpies by 0.08 eV per atom and volumes by 1.9% on average. Its competing phases and elements may have used any of our builds. Put on one zero, their energies agreed within 0.13 meV per atom in nine of ten, but about one magnetic run in fifty ended in another state."}, "notes": ["The hull is built from a list of measured and predicted phases of these elements, in the same method. Most of those were relaxed by a learned potential and then loosely by DFT, which in a few left the potential's cell as it was.", "The formation energy leaves out zero-point energy, which matters with so much hydrogen.", "A label such as H1 counts that element's sites, in the structure's order.", "The formation energy is relative to fcc Ca, O₂ molecules, H₂ molecules and Cl₂ molecules.", "A real form can lie above another if it is made at high pressure or temperature. DFT can also misrank two forms, as r²SCAN puts rutile above anatase, and hcp Co above bcc.", "The gap in r²SCAN+rVV10 is typically 20 to 30% too narrow, by our tests."], "caution": "Some of these results are doubtful; see the notes after them.", "values": {"formation_energy_eV_per_atom": -1.665, "energy_above_hull_meV_per_atom": 18, "cohesive_energy_eV_per_atom": 3.87, "band_gap_eV": 5.99, "gap_is_direct": false, "least_direct_gap_eV": 6.01, "density_g_per_cm3": 1.93, "volume_Å3_per_atom": 14.08, "magnetic_order": "none", "dimensions_of_bonding": 2, "is_polar": false, "nearest_neighbours_Å": {"O–H": 0.97, "H–Cl": 2.21, "Ca–O": 2.3}, "neighbours": {"Ca": "2 O at 2.30 Å (173° apart) and 4 Cl (2 at 2.74 and 2 at 2.76 Å) [CaO₂Cl₄ octahedron, angles 84 to 105°]", "O": "2 H at 0.97 Å (107° apart) and 1 Ca at 2.30 Å", "H1": "1 O at 0.97 Å, facing 1 Cl at 2.21 Å (O–H···Cl 170°)", "H2": "1 O at 0.97 Å, facing 1 Cl at 2.22 Å (O–H···Cl 170°)", "Cl": "2 H at 2.21 and 2.22 Å (bonded to other atoms) and 2 Ca at 2.74 and 2.76 Å (Ca–Cl–Ca 117°)"}, "lowest_mixture_of_other_formulas": [{"formula": "CaCl2·4H2O", "space_group": "P-1", "share_of_atoms": 0.556, "formation_energy_eV_per_atom": -1.446, "structure_is_from": "the Materials Project"}, {"formula": "CaCl2·H2O", "space_group": "Pnma", "share_of_atoms": 0.444, "formation_energy_eV_per_atom": -1.964, "structure_is_by_analogy": true}], "energy_above_that_mixture_meV_per_atom": 11}, "measured": ["Measured at an unlisted temperature: a = 5.893 Å, b = 7.469 Å and c = 12.070 Å (Leclaire and Borel, Acta Crystallographica B, 1977; COD 1001835). The relaxed volume is 4.6% smaller. In the measured cell, the relaxed fractional coordinates put every atom within 0.22 Å of its measured place.", "The measured enthalpy of formation is −1.616 eV per atom, taken here to be of the form with space group Pbcn (quoted on the web site chemlab.truman.edu).", "A measured enthalpy of formation is usually for about 298 K, and from the elements in their standard states. It includes zero-point motion and the heat that the compound and its elements take up from 0 K, which a calculated formation energy leaves out.", "Measured: density 1.8 g/cm³ (298 K).", "Measured: density 1.85 g/cm³ (298 K).", "Measured: formation enthalpy -1403 kJ/mol for CaH4Cl2O2, or -1.616 eV per atom.", "Measured: formation enthalpy -1402.9 kJ/mol for CaCl2(H2O)2, or -1.6156 eV/atom (single crystal, 298 K).", "Measured: formation enthalpy -335.5 kcal/mol for CaCl2(H2O)2, or -1.617 eV/atom (single crystal, 298 K).", "Measured: volume 14.76 Å³/atom (diffraction)."], "structure": {"cell": {"a": 5.85, "b": 7.326, "c": 11.829}, "sites": [["Ca", "4c", 0, 0.2389, 0.25], ["O", "8d", 0.2258, 0.2809, 0.611], ["H", "8d", 0.0795, 0.2172, 0.6123], ["H", "8d", 0.2305, 0.3492, 0.5404], ["Cl", "8d", 0.218, 0.0337, 0.8693]], "relaxed_in": "r²SCAN+rVV10", "before_relaxation": {"source": "a calculated one from the Alexandria database", "space_group": "Pbcn", "cell": {"a": 6.003, "b": 7.566, "c": 12.296}, "sites": [["Ca", "4c", 0, 0.1815, 0.25], ["O", "8d", 0.2329, 0.3135, 0.6128], ["H", "8d", 0.0882, 0.2524, 0.6194], ["H", "8d", 0.2433, 0.3542, 0.5368], ["Cl", "8d", 0.2151, 0.0915, 0.862]]}}, "notes_on_the_results": {"notes": ["DFT reaches this structure both by itself and after a learned potential has taken the relaxation's first steps. No distortion of lower symmetry was looked for, except any that an order of spins or orbitals brings, so the crystal may be unstable against one.", "The crystal's relaxation moved far from the starting structure.", "Through its 2 O and 4 Cl, Ca shares corners with 4 Ca (Ca–Cl–Ca 117°).", "The strongest bonds, judged by their lengths, form layers, and the shortest contact between those is H–Cl at 2.22 Å. Between atoms other than H it is O–Cl at 3.18 Å.", "The crystal lies 18 meV per atom above another structure of this formula, one built by analogy with a form of SrO₂H₄Cl₂, in space group C2/c. That structure has a formation energy of −1.683 eV per atom and 12.0 Å³ per atom, and is listed with 18 atoms in its primitive cell. On its own mesh of k-points, that structure's gap is 5.8 eV in r²SCAN+rVV10.", "The relaxed crystal is itself among the listed phases, one from the Materials Project, and the Materials Project or the COD lists a sample in its space group.", "No moments survive from a start with parallel spins.", "The band gap is indirect, from a point near k = (0.3, 0, 0) to Γ. The least direct gap lies at Γ. Here k is in the reciprocal axes of the conventional cell."]}, "run_times": {"relaxation_and_ground_state": ["The learned potential PET-MAD, first guess at the structure, which DFT may not use (36 atoms): 14 s on 4 vCPUs (Intel Xeon).", "r²SCAN+rVV10 single point, 2 runs (36 atoms, 16 k-points, spin-polarised): 6 to 10 s each on 16 vCPUs (AMD EPYC).", "r²SCAN+rVV10 relaxation, 4 runs (36 atoms): from 12 s (18 k-points, 2 steps) to 22 s (16 k-points, 9 steps) on 16 vCPUs (Intel Xeon), summing to 67 s.", "r²SCAN+rVV10 single point with band energies, 2 runs (36 atoms, 16 k-points): 6 s (bands at 12 k-points) and 39 s (bands at 59 k-points) on 16 vCPUs.", "Together these used 35 vCPU-minutes."]}}